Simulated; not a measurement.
{"material": "amorphous SiO₂/largely crystalline HfO₂ with an oxide layer of 75% In and 25% Ge", "family": "dipole layers between amorphous silica and largely crystalline hafnia", "design": {"dopant": "Ge", "codopant": "In", "share": 75}, "added_cations_1e14_per_cm2": {"Ge": 1.81, "In": 5.44}, "method": "Learned potentials made this structure. NEP89 quenched the two films, and PET-MAD relaxed them, and then, with every mass set to 25 u, melted the middle of the stack at 5000 K, held it at 3200 K for 4.5 ps, cooled it to 1400 K in 9 ps and then to 100 K, and relaxed it. r²SCAN at 500 eV (PAW, Γ point, dipole correction) then relaxed it for up to 12 steps, towards 0.12 eV/Å. Atoms tagged 0 stayed where the potentials put them, and those tagged 2 moved as one body. The undoped stacks' and crystalline oxides' values were calculated beforehand in the DFT code, with the same PAW files. A threshold shift is the vacuum step of a blank, which is the same stack with a layer of HfO₂, less this stack's.", "check_against_measurements": "This method missed its check: for six elements, differences between mean shifts were 0.32 V off, where 0.25 was allowed and predicting no change gives 0.44. That supports a large change's direction, and not its size. The other quantities are unchecked. No measured shift was compared for Ge. No measured shift was compared for In.", "limits": "There is no silicon channel, gate metal or fixed charge, and the layer was put at the interface by hand. The potentials have no explicit long-range electrostatics. PET-MAD's energies favour large dipoles more than r²SCAN's do, so it probably exaggerates differences between layers. The slab's free faces can set its gap. The melt's height is fixed by an assumed volume for each oxide, which the added thickness mostly repeats.", "note": "This is one small glass. Its step scatters from glass to glass by 0.6 to 1.2 V, depending on the layer, so only the mean of many is a prediction. A state's shares are as the DFT code divides it among the atoms, and another division would give other shares.", "zero_of_the_shifts": "The blank only adds HfO₂ to HfO₂, which should shift nothing, yet its vacuum step lies 0.26 ± 0.05 V from that of the stack with no layer, for an unknown cause. So the zero of these shifts is unsure by about that much, and those from the blank were mostly more negative than the measured ones. This layer's mean shift is negative from the blank and positive from the stack with no layer, so the calculation doesn't show which way it moves a threshold.", "threshold_shift_of_all_cells_V": {"mean": -0.143, "standard_error": 0.076, "cells": 127, "mean_from_the_stack_with_no_layer": 0.118}, "r2SCAN": {"vacuum_step_hafnia_less_silica_eV": -1.462, "slab_gap_eV": 3.466, "highest_filled_state_shares": {"O": 0.95, "Si": 0.0, "Hf": 0.05, "In": 0.0, "Ge": 0.0}, "lowest_empty_state_shares": {"O": 0.58, "Si": 0.02, "Hf": 0.09, "In": 0.28, "Ge": 0.03}, "threshold_shift_V": 0.171, "largest_force_left_eV_per_angstrom": 0.069, "dopants": {"Ge": {"effective_coordination_number": 4.73, "oxygen_bond_angstrom": 1.818, "share_of_its_oxygens_on_Si": 0.2, "share_of_its_oxygens_on_Hf": 0.8}, "In": {"effective_coordination_number": 5.19, "oxygen_bond_angstrom": 2.151, "share_of_its_oxygens_on_Si": 0.17, "share_of_its_oxygens_on_Hf": 0.78}}, "Si_O_Si_bridges": 43, "oxygens_on_one_Si": 10, "O_O_bonds": 0}, "structure_from_the_learned_potentials": {"cell_angstrom": [10.5, 10.5, 29.0], "elements": "O Si O Si O O O Si Si Si Si O O O O O O O Si O O O O O O O O Si Si O O O Si Si Si Si O O O O O Si O Si Si O O Si O O O Si Si Si O O Si O O O O O O O O O O Si Si O O Si O O O Hf Hf O O O O Hf Hf O O Hf O O O Hf Hf O Hf O O O O O O Hf Hf Hf O Hf Hf O O O O O O O O O Hf Hf Hf O O O O Hf Hf O O O Hf O O Hf O Hf Hf O Hf O O O O Hf O O O O O In O O O O In O O O In Ge Ge In O O O O In O In", "tags": "000111001000100001110011001000101100001100001110000111111100111110111110122111221122221221111121112222111211111111122221222222111121212122122222111111111111111111111", "positions_angstrom": [[5.39, 8.342, 5.799], [2.246, 3.444, 5.883], [2.34, 6.485, 7.867], [2.247, 8.886, 11.484], [9.193, 5.13, 10.696], [5.419, 5.539, 18.036], [1.194, 2.421, 5.165], [0.856, 8.887, 6.382], [7.861, 4.491, 10.042], [4.861, 2.137, 6.498], [2.404, 6.354, 6.238], [0.125, 1.775, 7.49], [9.523, 9.603, 10.382], [1.341, 10.381, 5.944], [5.27, 7.155, 8.115], [6.27, 3.005, 6.51], [5.158, 4.375, 8.358], [3.372, 3.895, 10.104], [1.733, 1.306, 11.161], [5.693, 6.938, 12.536], [3.773, 2.955, 5.59], [7.704, 4.504, 8.393], [6.585, 1.373, 12.395], [3.388, 4.753, 12.8], [3.962, 6.274, 5.869], [1.108, 8.76, 7.979], [2.392, 8.076, 10.101], [6.443, 4.4, 7.362], [5.823, 9.786, 6.413], [7.312, 9.922, 5.824], [7.265, 0.415, 10.109], [1.628, 7.661, 5.643], [7.138, 6.259, 12.209], [6.768, 1.761, 10.85], [0.986, 2.712, 8.47], [5.941, 8.342, 8.97], [6.418, 5.698, 6.37], [5.719, 9.681, 8.041], [2.625, 10.452, 11.249], [0.751, 8.851, 12.128], [4.353, 1.982, 8.049], [0.433, 1.247, 5.987], [5.031, 0.62, 5.939], [8.786, 10.09, 6.377], [10.088, 9.991, 11.833], [5.185, 8.467, 10.41], [3.351, 8.178, 12.437], [1.553, 7.498, 8.881], [9.752, 8.802, 6.114], [9.444, 0.815, 5.525], [1.853, 4.984, 5.548], [2.657, 4.045, 11.576], [0.184, 5.155, 10.141], [4.967, 8.269, 12.003], [0.267, 0.957, 11.753], [2.33, 2.51, 12.042], [7.057, 8.647, 16.588], [5.373, 2.35, 10.312], [0.121, 3.906, 9.118], [8.699, 10.322, 7.992], [7.527, 8.352, 9.279], [6.805, 5.485, 10.792], [5.31, 5.52, 15.345], [0.344, 6.606, 9.456], [1.622, 1.768, 9.615], [2.088, 3.343, 7.482], [1.299, 4.9, 11.269], [8.246, 9.818, 9.44], [4.505, 3.147, 9.208], [7.826, 2.955, 10.566], [8.22, 4.625, 16.575], [5.295, 6.881, 6.513], [2.855, 2.979, 16.217], [7.838, 0.554, 23.83], [7.51, 9.304, 22.017], [10.471, 2.158, 19.736], [4.347, 9.551, 14.679], [8.745, 2.812, 18.911], [10.279, 0.559, 23.78], [4.981, 9.311, 21.821], [5.913, 7.467, 20.244], [6.879, 4.365, 14.962], [1.147, 4.054, 22.306], [2.587, 4.053, 23.832], [5.028, 7.559, 23.779], [8.984, 5.805, 23.406], [5.954, 4.172, 20.236], [7.838, 4.054, 23.835], [2.26, 2.304, 22.018], [7.638, 0.961, 18.454], [4.517, 5.971, 19.728], [2.817, 5.524, 16.35], [4.846, 2.157, 19.669], [5.569, 8.348, 15.959], [2.588, 0.554, 23.832], [9.014, 10.03, 13.031], [5.35, 9.498, 12.952], [10.453, 7.565, 17.958], [7.51, 2.306, 22.019], [3.732, 5.804, 23.407], [3.733, 9.303, 23.406], [6.397, 4.056, 22.307], [9.328, 0.237, 19.373], [0.353, 5.929, 19.542], [0.376, 9.464, 19.362], [2.26, 9.304, 22.018], [0.94, 2.36, 17.946], [0.175, 2.029, 15.234], [8.834, 5.816, 18.92], [0.236, 4.939, 17.53], [5.352, 3.136, 14.33], [4.023, 0.378, 19.233], [7.671, 7.201, 16.962], [6.225, 2.417, 18.199], [4.364, 6.782, 16.683], [1.147, 0.555, 22.307], [8.984, 2.305, 23.408], [10.279, 4.06, 23.776], [10.233, 2.312, 21.822], [3.524, 3.473, 19.135], [7.838, 7.554, 23.832], [1.148, 7.555, 22.304], [8.983, 9.304, 23.406], [2.588, 7.553, 23.83], [10.232, 9.314, 21.82], [10.231, 5.813, 21.821], [5.213, 9.3, 19.542], [4.179, 7.831, 18.497], [6.412, 0.523, 20.161], [2.214, 4.136, 17.786], [2.26, 5.803, 22.018], [1.083, 8.236, 16.255], [6.397, 7.555, 22.306], [8.643, 1.148, 16.8], [6.397, 0.554, 22.306], [7.492, 5.16, 13.362], [7.51, 5.804, 22.02], [10.279, 7.56, 23.777], [0.956, 7.715, 20.245], [3.733, 2.304, 23.408], [4.982, 2.31, 21.824], [5.028, 4.059, 23.779], [5.029, 0.556, 23.778], [4.981, 5.813, 21.822], [8.311, 7.358, 12.357], [9.222, 0.575, 14.871], [10.025, 6.798, 15.558], [0.159, 9.35, 15.003], [7.997, 9.293, 15.455], [0.774, 4.005, 20.146], [3.564, 4.228, 14.728], [5.702, 0.463, 15.15], [6.743, 9.571, 17.947], [2.88, 0.252, 14.826], [1.792, 1.152, 16.251], [6.271, 1.658, 14.066], [9.239, 6.298, 17.146], [9.089, 8.075, 14.077], [3.028, 8.109, 15.694], [7.779, 2.417, 14.637], [2.46, 5.819, 19.063], [1.208, 0.574, 20.189], [9.685, 3.053, 16.751], [1.232, 9.83, 17.543], [7.229, 4.418, 18.639]]}, "structure_after_r2SCAN": {"cell_angstrom": [10.5, 10.5, 29.0], "elements": "O Si O Si O O O Si Si Si Si O O O O O O O Si O O O O O O O O Si Si O O O Si Si Si Si O O O O O Si O Si Si O O Si O O O Si Si Si O O Si O O O O O O O O O O Si Si O O Si O O O Hf Hf O O O O Hf Hf O O Hf O O O Hf Hf O Hf O O O O O O Hf Hf Hf O Hf Hf O O O O O O O O O Hf Hf Hf O O O O Hf Hf O O O Hf O O Hf O Hf Hf O Hf O O O O Hf O O O O O In O O O O In O O O In Ge Ge In O O O O In O In", "tags": "000111001000100001110011001000101100001100001110000111111100111110111110122111221122221221111121112222111211111111122221222222111121212122122222111111111111111111111", "positions_angstrom": [[5.39, 8.342, 5.799], [2.246, 3.444, 5.883], [2.34, 6.485, 7.867], [2.301, 8.883, 11.454], [9.199, 5.114, 10.702], [5.621, 5.444, 17.984], [1.194, 2.421, 5.165], [0.856, 8.887, 6.382], [7.873, 4.473, 10.034], [4.861, 2.137, 6.498], [2.404, 6.354, 6.238], [0.125, 1.775, 7.49], [9.547, 9.601, 10.349], [1.341, 10.381, 5.944], [5.27, 7.155, 8.115], [6.27, 3.005, 6.51], [5.158, 4.375, 8.358], [3.367, 3.894, 10.081], [1.773, 1.297, 11.14], [5.688, 6.852, 12.521], [3.773, 2.955, 5.59], [7.704, 4.504, 8.393], [6.585, 1.316, 12.362], [3.441, 4.736, 12.768], [3.962, 6.274, 5.869], [1.108, 8.76, 7.979], [2.435, 8.06, 10.08], [6.443, 4.4, 7.362], [5.823, 9.786, 6.413], [7.312, 9.922, 5.824], [7.266, 0.407, 10.084], [1.628, 7.661, 5.643], [7.158, 6.223, 12.185], [6.772, 1.746, 10.832], [0.986, 2.712, 8.47], [5.941, 8.342, 8.97], [6.418, 5.698, 6.37], [5.719, 9.681, 8.041], [2.672, 10.446, 11.208], [0.796, 8.833, 12.074], [4.353, 1.982, 8.049], [0.433, 1.247, 5.987], [5.031, 0.62, 5.939], [8.786, 10.09, 6.377], [10.135, 9.974, 11.788], [5.2, 8.446, 10.41], [3.394, 8.176, 12.422], [1.553, 7.498, 8.881], [9.752, 8.802, 6.114], [9.444, 0.815, 5.525], [1.853, 4.984, 5.548], [2.679, 4.034, 11.563], [0.193, 5.145, 10.153], [5.009, 8.21, 11.994], [0.313, 0.939, 11.738], [2.376, 2.492, 12.026], [7.221, 8.565, 16.529], [5.377, 2.354, 10.309], [0.121, 3.906, 9.118], [8.699, 10.322, 7.992], [7.53, 8.346, 9.271], [6.809, 5.467, 10.764], [5.49, 5.437, 15.305], [0.359, 6.602, 9.48], [1.638, 1.767, 9.603], [2.088, 3.343, 7.482], [1.304, 4.872, 11.283], [8.25, 9.808, 9.432], [4.509, 3.146, 9.202], [7.838, 2.937, 10.56], [8.403, 4.558, 16.487], [5.295, 6.881, 6.513], [3.051, 2.874, 16.165], [8.07, 0.467, 23.758], [7.741, 9.217, 21.945], [10.678, 2.062, 19.666], [4.467, 9.461, 14.668], [8.946, 2.728, 18.862], [10.51, 0.472, 23.707], [5.213, 9.223, 21.748], [6.158, 7.382, 20.177], [7.035, 4.279, 14.898], [1.379, 3.967, 22.233], [2.819, 3.966, 23.76], [5.26, 7.471, 23.707], [9.215, 5.717, 23.333], [6.179, 4.088, 20.17], [8.069, 3.967, 23.762], [2.492, 2.217, 21.946], [7.848, 0.878, 18.388], [4.74, 5.892, 19.675], [3.006, 5.418, 16.307], [5.066, 2.06, 19.602], [5.728, 8.25, 15.929], [2.82, 0.466, 23.76], [9.077, 9.988, 12.993], [5.461, 9.407, 12.951], [10.64, 7.493, 17.889], [7.742, 2.218, 21.946], [3.964, 5.716, 23.334], [3.965, 9.215, 23.333], [6.629, 3.968, 22.235], [9.542, 0.156, 19.293], [0.565, 5.843, 19.472], [0.58, 9.371, 19.298], [2.492, 9.217, 21.945], [1.129, 2.265, 17.873], [0.333, 1.983, 15.141], [9.046, 5.725, 18.851], [0.442, 4.856, 17.445], [5.475, 3.072, 14.285], [4.249, 0.282, 19.185], [7.866, 7.14, 16.924], [6.43, 2.325, 18.13], [4.539, 6.684, 16.648], [1.378, 0.467, 22.234], [9.215, 2.217, 23.335], [10.51, 3.972, 23.704], [10.464, 2.224, 21.749], [3.737, 3.362, 19.079], [8.07, 7.467, 23.759], [1.379, 7.467, 22.232], [9.215, 9.217, 23.334], [2.819, 7.465, 23.758], [10.463, 9.226, 21.748], [10.463, 5.726, 21.748], [5.44, 9.212, 19.482], [4.39, 7.736, 18.469], [6.642, 0.439, 20.097], [2.418, 4.027, 17.744], [2.492, 5.715, 21.945], [1.23, 8.183, 16.177], [6.629, 7.467, 22.234], [8.846, 1.097, 16.737], [6.628, 0.466, 22.233], [7.579, 5.1, 13.291], [7.742, 5.716, 21.947], [10.51, 7.472, 23.704], [1.178, 7.625, 20.173], [3.964, 2.216, 23.335], [5.214, 2.223, 21.751], [5.259, 3.971, 23.706], [5.26, 0.468, 23.706], [5.213, 5.726, 21.75], [8.292, 7.357, 12.341], [9.35, 0.542, 14.798], [10.184, 6.739, 15.489], [0.292, 9.301, 14.938], [8.125, 9.234, 15.386], [1.0, 3.913, 20.058], [3.71, 4.165, 14.676], [5.785, 0.402, 15.158], [6.934, 9.498, 17.88], [2.978, 0.135, 14.733], [1.937, 1.083, 16.16], [6.353, 1.57, 14.044], [9.43, 6.228, 17.085], [9.224, 8.02, 14.018], [3.184, 8.008, 15.667], [7.886, 2.312, 14.565], [2.677, 5.728, 18.984], [1.417, 0.478, 20.118], [9.889, 3.004, 16.687], [1.41, 9.755, 17.474], [7.438, 4.331, 18.558]]}, "run_times": ["melt and quench of 2 cells with the learned potential PET-MAD, 64 runs (165 atoms): 2,403 to 6,592 s each on 4 vCPUs (AMD EPYC, Intel Xeon).", "r²SCAN relaxation, 128 runs (165 atoms): 144 to 1,420 s each on 16 vCPUs (AMD EPYC, Intel Xeon).", "HSE06 single point, 4 runs (165 atoms): 436 to 690 s each on 16 vCPUs (AMD EPYC, Intel Xeon)."]}